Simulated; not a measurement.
{"formula": "Rh5AgZn6", "space_group": "Immm", "property": "relaxed structure and formation energy", "method": {"name": "r²SCAN", "program": "dft", "known_error": "On alloys and other crystals with few anions or none in our tests, it missed measured formation enthalpies by 0.05 eV per atom and volumes by 1.5% on average. Its competing phases and elements may have used any of our builds. Put on one zero, their energies agreed within 0.13 meV per atom in nine of ten, but about one magnetic run in fifty ended in another state."}, "notes": ["A learned potential took the relaxation's first steps, and DFT finished it. No distortion of lower symmetry was looked for, except any that an order of spins or orbitals brings, so the crystal may be unstable against one.", "The hull is built from a list of measured and predicted phases of these elements, in the same method. Most of those were relaxed by a learned potential and then loosely by DFT, which in a few left the potential's cell as it was.", "In our tests the cohesive energies of 22 transition metals missed by 0.4 eV per atom on average, and a compound carries its elements' errors in proportion.", "The states at the Fermi level are averaged over about 0.1 eV.", "A label such as Rh1 counts that element's sites, in the structure's order.", "The formation energy is relative to fcc Rh, fcc Ag and hcp Zn.", "Our list of phases has no other structure of this formula, so none was compared."], "values": {"formation_energy_eV_per_atom": -0.414, "energy_above_hull_meV_per_atom": 0, "cohesive_energy_eV_per_atom": 3.66, "band_gap_eV": 0.0, "states_at_fermi_level_per_eV_per_atom": 0.38, "unenhanced_sommerfeld_coefficient_mJ_per_K2_per_mol_of_atoms": 0.9, "density_g_per_cm3": 10.35, "volume_Å3_per_atom": 13.57, "magnetic_order": "none", "dimensions_of_bonding": 3, "is_polar": false, "nearest_neighbours_Å": {"Rh–Zn": 2.55, "Ag–Zn": 2.65}, "neighbours": {"Rh1": "8 Zn (4 at 2.55 and 4 at 2.62 Å), 4 Rh at 3.01 Å and 2 Ag at 3.03 Å", "Rh2": "8 Zn (2 at 2.59, 2 at 2.60 and 4 at 2.63 Å), 2 Ag at 2.94 Å and 4 Rh (2 at 3.03 and 2 at 3.04 Å)", "Rh3": "8 Zn (4 at 2.57 and 4 at 2.58 Å) and 6 Rh (2 at 3.01, 2 at 3.03 and 2 at 3.04 Å)", "Ag": "8 Zn (4 at 2.65 and 4 at 2.67 Å) and 6 Rh (4 at 2.94 and 2 at 3.03 Å)", "Zn1": "6 Rh (2 at 2.55, 2 at 2.57 and 2 at 2.59 Å), 2 Ag at 2.65 Å and 5 Zn (1 at 2.86 and 4 at 3.03 Å)", "Zn2": "7 Rh at 2.57 to 2.63 Å, 1 Ag at 2.67 Å and 6 Zn at 2.92 to 3.11 Å"}, "lowest_mixture_of_other_formulas": [{"formula": "Rh3AgZn4", "space_group": "P4/mmm", "share_of_atoms": 0.667, "formation_energy_eV_per_atom": -0.398, "structure_is_by_analogy": true}, {"formula": "RhZn", "space_group": "Pm-3m", "share_of_atoms": 0.333, "formation_energy_eV_per_atom": -0.436, "structure_is_from": "the Materials Project"}], "energy_above_that_mixture_meV_per_atom": -4}, "structure": {"cell": {"a": 4.235, "b": 6.053, "c": 12.703}, "sites": [["Rh", "2a", 0, 0, 0], ["Rh", "4i", 0, 0, 0.3396], ["Rh", "4j", 0.5, 0, 0.168], ["Ag", "2d", 0.5, 0, 0.5], ["Zn", "4h", 0, 0.2639, 0.5], ["Zn", "8l", 0, 0.2427, 0.171]], "relaxed_in": "r²SCAN", "before_relaxation": {"source": "a calculated one from the Alexandria database", "space_group": "Immm", "cell": {"a": 4.279, "b": 6.143, "c": 12.863}, "sites": [["Rh", "2a", 0, 0, 0], ["Rh", "4i", 0, 0, 0.3395], ["Rh", "4j", 0.5, 0, 0.1677], ["Ag", "2d", 0.5, 0, 0.5], ["Zn", "4h", 0, 0.2634, 0.5], ["Zn", "8l", 0, 0.2431, 0.1711]]}}, "notes_on_the_results": {"notes": ["The relaxed crystal is itself among the listed phases, one from Alexandria.", "No lower state came from starting with parallel spins."]}, "run_times": {"relaxation_and_ground_state": ["The learned potential PET-MAD, first guess at the structure, which DFT may not use (12 atoms): 17 s on 4 vCPUs (AMD EPYC).", "r²SCAN single point, 5 runs (12 atoms): from 12 s (192 k-points, light settings) to 33 s (540 k-points) on 4 vCPUs (AMD EPYC), summing to 1.9 min.", "r²SCAN relaxation (12 atoms, 243 k-points, 5 steps): 14 s on 16 vCPUs (AMD EPYC).", "r²SCAN single point with band energies (12 atoms, 243 k-points, bands at 210 k-points): 15 s on 16 vCPUs (AMD EPYC).", "Together these used 16 vCPU-minutes."]}}